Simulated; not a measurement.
{"formula": "SrCa3Ge2", "space_group": "Pmc2_1", "property": "point defect", "of": {"defect": "La on Ca's site", "site": ["Ca", "2b", 0.5, 0.4262, 0.0429]}, "method": {"name": "DD-RSH-CAM supercell at one k-point, with the atoms held where r²SCAN left them after a search in PBEsol, and corrected for its size", "program": "VASP 6.6.1, with our DFT code for the band gap and the permittivities, and pydefect 0.10.1 for the correction", "known_error": "Seventeen donors' levels were 0.19 eV from measured ones on average, but the six deeper than 0.1 eV were 0.4 off and the worst 1.7."}, "notes": ["VASP then ran DD-RSH-CAM on three of the defect's structures and on the perfect cell, with the atoms held. Those are the states that were stable in r²SCAN or might become so, with any other spin that lay lowest in PBEsol but that neither of the two could hold, and the hybrid hasn't tested any other charge. The valence-band top is the perfect cell's highest level, moved by r²SCAN's step from its k-point to the true top, and the gap of 0.8 eV is DD-RSH-CAM's by our DFT code. DD-RSH-CAM's share of exact exchange falls from 100% at short range to 8% at long range, which is the inverse of the crystal's electronic permittivity, and is half way between at 0.4 Å.", "Where La has a partly filled d or f shell, its levels are less sure, since its structures and spins come from semilocal functionals, and a hybrid too can misplace such a shell.", "Only the nearest neighbours are listed, so longer bonds may be left out."], "caution": "Some of these results are doubtful; see the notes after them.", "values": {"host_band_gap_eV": 0.76, "stable_charges": null, "transition_levels": [{"charges": "+1/0", "above_valence_band_eV": null, "below_conduction_band_eV": null}]}, "structure": {"cell": {"a": 4.894, "b": 9.051, "c": 7.909}, "sites": [["Sr", "2a", 0, 0.071, 0], ["Ca", "2a", 0, 0.33, 0.3693], ["Ca", "2b", 0.5, 0.1798, 0.6684], ["Ca", "2b", 0.5, 0.4262, 0.0429], ["Ge", "2a", 0, 0.3563, 0.7557], ["Ge", "2b", 0.5, 0.1489, 0.2795]], "relaxed_in": "r²SCAN", "starting_structure": "a calculated one from the Alexandria database"}, "ground_state": {"method": "r²SCAN", "program": "our DFT code", "energy_above_hull_meV_per_atom": 6, "magnetic_order": "none"}, "notes_on_the_results": {"notes": ["Charges from +1 to −3 were calculated, in a supercell of 48 atoms whose images lie 12.0 Å apart. There, at one mean-value k-point, away from Γ, VASP relaxed 21 defect structures with PBEsol, and then, with r²SCAN, the best at each charge that the defect held. A relaxation stops, often at its first step in the second functional, once it is predicted to gain under 4 meV more in the first or 8 meV in the second, and that gain is counted. One that runs out of steps may have up to 50 meV left. The size correction (after Kumagai and Oba) uses a static permittivity of 23 to 26 by axis. Of three sites it is on the one that is lowest at a charge of +1, by 0.01 and 0.04 eV in PBEsol. Its other charges were started only there, and on another site its levels may differ.", "The study in r²SCAN has these doubts. At a charge of 0 the electron settles on La, whose empty 4f levels r²SCAN puts too low, so that charge's energy and levels aren't settled. The hybrid ran only on its structures, so a level beside a charge of 0 isn't settled here either.", "As the Fermi level rises through the gap, the defect's charge seems to go from +1 to 0. (+1/0) is shallow: no deeper state of its electron was found, and a hydrogen-like model with a calculated band mass of 0.28 free-electron masses binds it by under 0.01 eV. No negative state was found to be stable in the gap (though the crossing (+1/−1) lies only 0.18 eV inside the conduction band).", "Counting from the valence-band top, the study from r²SCAN's energies, in HSE06's gap of 0.8 eV, has (+1/0) at 0.81 eV. That puts (+1/0) 0.01 eV below HSE06's conduction-band bottom. Not all of that study's levels are settled.", "At a charge of +1, it has 5 Ge at 3.07 to 3.49 Å and 6 Ca at 3.61 to 3.81 Å, where Ca had 5 Ge at 3.13 to 3.56 Å and 6 Ca at 3.57 to 3.71 Å.", "The remaining notes are on the crystal's structure and ground state.", "At its size, the gap in r²SCAN is typically 20 to 40% too narrow, by our tests, and can be under half the real one."]}, "run_times": {"this_property": ["Our DFT code, r²SCAN DFPT permittivity and Born charges with their ground state (12 atoms, 108 k-points, further k-points of its own for the field's response): 61 s on 16 vCPUs (AMD EPYC).", "Our DFT code, RPA@r²SCAN dielectric matrix at one q-point with its ground state (12 atoms, 2 k-points, 1,461 empty bands, 150 eV screening cutoff): 60 s on 16 vCPUs (Intel Xeon).", "Our DFT code, DD-RSH-CAM single point (12 atoms, 54 k-points): 2.1 min on 16 vCPUs (AMD EPYC).", "Our DFT code, DD-RSH-CAM's screened stand-in single point with band energies (12 atoms, 54 k-points, bands at 2 k-points): 2.1 min on 16 vCPUs (AMD EPYC).", "Our DFT code, r²SCAN single point (12 atoms, 45 k-points): 31 s on 4 vCPUs (Intel Xeon).", "Our DFT code, HSE06 single point with band energies (12 atoms, 54 k-points, bands at 2 k-points): 3.1 min on 16 vCPUs (AMD EPYC).", "Our DFT code, r²SCAN single point with band energies (12 atoms, 72 k-points, bands at 4 k-points): 28 s on 4 vCPUs (Intel Xeon).", "Our DFT code, r²SCAN DFPT Γ-point phonons, permittivity and Born charges with their ground state (12 atoms, 108 k-points, further k-points of its own for the field's response): 2.1 min on 16 vCPUs (AMD EPYC).", "pydefect, finite-size charge corrections, 23 runs: 2 to 3 s each on 4 vCPUs (AMD EPYC), summing to 48 s.", "Its runs, timed or not, include those on the perfect crystal, and the semilocal search for the defect's structures."]}}